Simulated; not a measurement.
{"formula": "Rb2LaPaS4", "space_group": "P2/m", "property": "electric field gradients and quadrupole couplings", "method": {"name": "r²SCAN+rVV10", "program": "dft", "known_error": "In our tests on 74 crystals, none a known magnet or with a U, 83 quadrupole couplings lay typically 10% from the measured ones, but small ones can be far off, and in four salts with nearly degenerate d orbitals Fe's Mössbauer splittings were mostly 1.6 to 3 times too large."}, "notes": ["The gradients are for atoms at rest. Vzz is the tensor's principal value of largest size. A coupling is the size of eQVzz/h, for the isotope's tabulated quadrupole moment Q (Stone, IAEA, INDC(NDS)-0833, 2021). A site's number counts its element's sites in the structure's order.", "Spin–orbit coupling is left out, which can move the gradients at and beside Pa. In our tests it moved some heavy elements' by next to nothing, and Bi's in Bi₂Se₃ by over half.", "The gradients are those of the magnetic state, whose order, uneven filling of the orbitals or slight distortion can give a site a gradient or an asymmetry that the structure's symmetry forbids. Where it makes a site's atoms differ, the largest is given. An NQR line leaves out the hyperfine field of that order, which would split it.", "The remaining notes are on the crystal's structure and ground state.", "Few compounds of Pa have been made, so a missing competing phase is likelier than usual.", "A partly filled 5f shell has several states in r²SCAN, and a calculation can end in one that is up to 0.1 eV per atom above the lowest, with another gap and another ranking of the magnetic orders.", "r²SCAN puts the filled 5f levels of protactinium too high and the empty ones too low, which can close a gap.", "r²SCAN+rVV10 can give a metal moments that are too large, or that the real one lacks, and can choose the wrong order."], "caution": "Some of these results are doubtful; see the notes after them.", "values": {"sites": {"Rb1": {"Vzz_1e21_V_per_m2": -5.0, "asymmetry": 0.15, "isotope": "87Rb", "quadrupole_coupling_size_MHz": 16.1, "highest_NQR_line_MHz": 8.09}, "Rb2": {"Vzz_1e21_V_per_m2": -5.8, "asymmetry": 0.17, "isotope": "87Rb", "quadrupole_coupling_size_MHz": 18.7, "highest_NQR_line_MHz": 9.4}, "La": {"Vzz_1e21_V_per_m2": 6.18, "asymmetry": 0.29, "Vzz_axis": "at 64° to its shortest bond (to S)", "isotope": "139La", "quadrupole_coupling_size_MHz": 30.8, "highest_NQR_line_MHz": 6.54}, "Pa": {"Vzz_1e21_V_per_m2": null}, "S1": {"Vzz_1e21_V_per_m2": -0.68, "asymmetry": 0.76, "isotope": "33S", "quadrupole_coupling_size_MHz": 1.14, "highest_NQR_line_MHz": 0.625}, "S2": {"Vzz_1e21_V_per_m2": 0.29, "asymmetry": 0.91, "isotope": "33S", "quadrupole_coupling_size_MHz": 0.492, "highest_NQR_line_MHz": 0.278}}}, "structure": {"cell": {"a": 7.276, "b": 4.167, "c": 8.022, "beta": 107.47}, "sites": [["Rb", "1a", 0, 0, 0], ["Rb", "1e", 0.5, 0.5, 0], ["La", "1f", 0, 0.5, 0.5], ["Pa", "1g", 0.5, 0, 0.5], ["S", "2m", 0.2453, 0, 0.7029], ["S", "2n", 0.2766, 0.5, 0.3008]], "relaxed_in": "r²SCAN+rVV10", "starting_structure": "a calculated one from the Alexandria database"}, "ground_state": {"method": "r²SCAN+rVV10", "program": "dft", "energy_above_hull_meV_per_atom": 44, "magnetic_order": "antiferromagnetic"}, "notes_on_the_results": {"notes": ["In 10²¹ V/m², Vzz comes out as +11.2 (asymmetry 0.01) at Pa. That isn't given as a value, since the f shell may be partly filled, and this calculation can't be relied on for which of its orbitals are filled.", "At Rb1, Rb2, S1 and S2, a coarser mesh of k-points may change the gradient by up to a quarter, or by 0.04 × 10²¹ V/m² where it is small.", "Where the asymmetry is near 1, Vzz's sign and axis say little.", "The remaining notes are on the crystal's structure and ground state.", "The ground state's moments on protactinium are the spins alone, without the orbital moments that spin–orbit coupling brings. The real moments on protactinium, and their order, may be quite different, or they may vanish.", "Spin–orbit coupling takes the ground state's density of states at the Fermi level from 0.41 to 0.50 per eV per atom."]}, "run_times": {"this_property": ["r²SCAN+rVV10 single point with electric field gradients, 2 runs (16 atoms, spin-polarised): 66 s (192 k-points) and 8.3 min (420 k-points) on 16 vCPUs (Intel Xeon)."]}}